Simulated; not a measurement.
{"material": "amorphous SiO₂/largely crystalline HfO₂ with an oxide layer of 75% Al and 25% V", "family": "dipole layers between amorphous silica and largely crystalline hafnia", "design": {"dopant": "V", "codopant": "Al", "share": 75}, "added_cations_1e14_per_cm2": {"Al": 5.44, "V": 1.81}, "method": "Learned potentials made this structure. NEP89 quenched the two films, and PET-MAD relaxed them, and then, with every mass set to 25 u, melted the middle of the stack at 5000 K, held it at 3200 K for 4.5 ps, cooled it to 1400 K in 9 ps and then to 100 K, and relaxed it. r²SCAN at 500 eV (PAW, Γ point, dipole correction) then relaxed it for up to 12 steps, towards 0.12 eV/Å. Atoms tagged 0 stayed where the potentials put them, and those tagged 2 moved as one body. The undoped stacks' and crystalline oxides' values were calculated beforehand in the DFT code, with the same PAW files. A threshold shift is the vacuum step of a blank, which is the same stack with a layer of HfO₂, less this stack's.", "check_against_measurements": "This method missed its check: for six elements, differences between mean shifts were 0.32 V off, where 0.25 was allowed and predicting no change gives 0.44. That supports a large change's direction, and not its size. The other quantities are unchecked. Measured with Al alone, in other stacks: +40 mV for each 10¹⁴/cm² (Suarez-Segovia et al., IEEE Electron Device Letters), and +0.12 V for 0.56 nm of its oxide (Zheng et al., IEEE Transactions on Electron Devices, 2022). No measured shift was compared for V.", "limits": "There is no silicon channel, gate metal or fixed charge, and the layer was put at the interface by hand. The potentials have no explicit long-range electrostatics. PET-MAD's energies favour large dipoles more than r²SCAN's do, so it probably exaggerates differences between layers. The slab's free faces can set its gap. The melt's height is fixed by an assumed volume for each oxide, which the added thickness mostly repeats.", "note": "This is one small glass. Its step scatters from glass to glass by 0.6 to 1.2 V, depending on the layer, so only the mean of many is a prediction. A state's shares are as the DFT code divides it among the atoms, and another division would give other shares.", "zero_of_the_shifts": "The blank only adds HfO₂ to HfO₂, which should shift nothing, yet its vacuum step lies 0.26 ± 0.05 V from that of the stack with no layer, for an unknown cause. So the zero of these shifts is unsure by about that much, and those from the blank were mostly more negative than the measured ones.", "threshold_shift_of_all_cells_V": {"mean": 0.284, "standard_error": 0.077, "cells": 127, "mean_from_the_stack_with_no_layer": 0.555}, "r2SCAN": {"vacuum_step_hafnia_less_silica_eV": -2.788, "slab_gap_eV": 2.285, "highest_filled_state_shares": {"O": 0.97, "Si": 0.03, "Hf": 0.0, "Al": 0.0, "V": 0.0}, "lowest_empty_state_shares": {"O": 0.27, "Si": 0.0, "Hf": 0.03, "Al": 0.01, "V": 0.69}, "threshold_shift_V": 1.366, "largest_force_left_eV_per_angstrom": 0.107, "dopants": {"Al": {"effective_coordination_number": 4.24, "oxygen_bond_angstrom": 1.784, "share_of_its_oxygens_on_Si": 0.21, "share_of_its_oxygens_on_Hf": 0.58}, "V": {"effective_coordination_number": 3.84, "oxygen_bond_angstrom": 1.719, "share_of_its_oxygens_on_Si": 0.0, "share_of_its_oxygens_on_Hf": 0.75}}, "Si_O_Si_bridges": 45, "oxygens_on_one_Si": 6, "O_O_bonds": 0}, "structure_from_the_learned_potentials": {"cell_angstrom": [10.5, 10.5, 29.0], "elements": "O O Si O O O O O O Si Si O Si Si Si O O O Si O O O Si O O O Si Si O O Si O O O Si O Si O O Si O O O O O Si O Si O Si Si O O Si Si Si O O O O O Si O O O O Si Si O O O O Hf Hf O Hf O O Hf O Hf O O Hf Hf O Hf O Hf O O O O O O Hf O O O O O Hf O Hf O O Hf Hf O O Hf O O O O O O O O O Hf O O O O Hf O O Hf Hf Hf O O Hf O Hf Hf O O O O O Hf O O O O Al V Al V O O Al O O O O Al O O O O O Al Al", "tags": "1000010001111101010001000001111010010001110111011001110010010001001010101112121211112221212222111111221111212121222121221211221211112222222211221111111111111111111111", "positions_angstrom": [[5.343, 4.461, 10.221], [2.27, 1.735, 8.447], [4.449, 5.534, 6.25], [8.019, 7.15, 5.257], [8.524, 3.012, 6.482], [10.384, 5.091, 10.542], [5.318, 6.712, 5.509], [0.569, 9.319, 8.697], [6.514, 10.289, 7.747], [2.984, 0.788, 9.646], [1.97, 7.561, 11.963], [5.715, 8.541, 9.703], [6.989, 1.663, 13.843], [1.07, 1.89, 11.801], [6.81, 8.898, 8.565], [8.181, 2.679, 13.427], [5.598, 1.404, 5.884], [8.321, 9.051, 9.191], [6.651, 0.181, 6.149], [6.735, 7.722, 7.455], [9.37, 0.597, 7.901], [3.75, 0.977, 13.141], [8.494, 4.187, 7.594], [1.124, 5.967, 8.373], [9.398, 8.479, 6.948], [2.342, 7.92, 7.226], [1.857, 1.486, 6.859], [9.676, 3.689, 10.236], [4.398, 0.982, 10.489], [1.474, 8.701, 12.95], [8.04, 4.086, 12.633], [7.057, 4.287, 8.294], [4.056, 4.651, 12.469], [2.818, 5.676, 6.156], [5.484, 4.293, 8.639], [1.941, 6.086, 12.735], [4.62, 2.615, 6.382], [8.17, 0.663, 5.712], [8.886, 5.684, 7.178], [4.982, 8.157, 11.119], [1.672, 2.956, 17.84], [5.634, 6.746, 11.596], [1.88, 10.378, 6.628], [3.391, 7.866, 11.212], [10.412, 2.393, 10.791], [1.135, 5.899, 9.959], [4.791, 5.529, 7.845], [2.51, 4.708, 12.037], [5.178, 9.44, 12.072], [1.972, 9.331, 7.861], [1.638, 6.504, 6.906], [8.296, 3.856, 11.05], [7.656, 0.628, 14.906], [5.386, 5.142, 11.695], [9.27, 1.555, 6.577], [6.573, 7.714, 5.835], [1.024, 7.352, 10.648], [0.367, 1.914, 6.3], [4.869, 4.063, 5.65], [6.297, 1.157, 12.47], [4.868, 2.918, 7.984], [9.285, 6.987, 6.296], [3.149, 9.836, 8.853], [6.519, 4.59, 12.674], [9.59, 3.572, 8.622], [6.321, 9.27, 5.362], [4.848, 0.541, 12.037], [9.541, 9.507, 8.204], [1.942, 0.888, 10.868], [3.066, 2.214, 6.062], [2.438, 5.037, 10.43], [0.346, 6.641, 5.904], [4.975, 4.117, 19.655], [8.49, 4.472, 19.658], [10.124, 0.415, 20.06], [3.154, 0.676, 22.206], [6.535, 0.486, 20.038], [8.404, 9.768, 21.727], [5.025, 9.544, 19.703], [6.653, 7.363, 23.74], [8.706, 5.41, 15.431], [9.781, 4.03, 16.223], [10.272, 5.632, 20.107], [5.672, 3.424, 16.338], [10.154, 5.924, 22.217], [3.15, 4.55, 23.691], [8.407, 3.259, 23.313], [8.464, 5.851, 18.207], [4.905, 8.511, 23.311], [5.974, 7.977, 16.651], [1.405, 7.04, 21.925], [4.903, 1.794, 21.92], [4.904, 7.042, 21.922], [3.152, 9.8, 23.674], [9.984, 8.339, 19.948], [8.524, 9.666, 19.511], [4.681, 7.715, 18.961], [0.118, 9.099, 17.608], [5.172, 2.458, 18.3], [1.39, 5.57, 18.067], [10.152, 7.362, 23.74], [3.154, 5.923, 22.217], [3.196, 0.158, 20.024], [1.465, 4.194, 19.56], [4.788, 5.117, 17.864], [10.068, 1.322, 16.635], [6.653, 5.926, 22.214], [3.227, 1.669, 18.149], [10.158, 2.109, 23.734], [4.635, 10.271, 17.838], [8.404, 8.514, 23.312], [3.205, 5.522, 20.029], [8.409, 4.518, 21.734], [1.408, 1.794, 21.915], [1.4, 9.765, 21.727], [6.87, 8.452, 19.722], [6.656, 9.806, 23.683], [6.982, 3.154, 19.722], [4.909, 9.766, 21.728], [10.159, 4.552, 23.691], [1.222, 9.711, 19.542], [3.154, 2.106, 23.74], [7.909, 0.389, 17.984], [9.99, 3.305, 19.005], [4.9, 4.516, 21.734], [4.903, 3.259, 23.315], [6.553, 5.664, 20.006], [6.654, 4.552, 23.685], [3.182, 6.594, 18.204], [6.701, 7.004, 18.342], [10.399, 7.039, 18.478], [3.199, 3.014, 19.784], [8.403, 7.043, 21.923], [10.156, 0.674, 22.207], [6.654, 2.112, 23.736], [1.404, 8.509, 23.311], [6.654, 0.677, 22.208], [3.156, 7.36, 23.743], [10.153, 9.804, 23.682], [8.405, 1.794, 21.92], [3.28, 7.898, 16.589], [1.818, 0.279, 17.893], [1.407, 3.258, 23.313], [1.404, 4.514, 21.732], [10.194, 9.535, 15.14], [6.84, 4.987, 15.942], [8.168, 7.597, 15.088], [0.905, 10.059, 13.816], [4.618, 8.975, 16.553], [0.728, 10.416, 16.518], [9.271, 8.291, 16.066], [4.614, 9.935, 15.199], [7.316, 2.513, 17.038], [10.495, 2.908, 17.303], [8.922, 5.123, 13.509], [5.84, 2.495, 14.658], [0.488, 0.998, 12.985], [1.801, 3.278, 12.346], [3.547, 0.876, 14.862], [10.175, 6.831, 16.306], [1.865, 7.854, 19.089], [1.93, 0.151, 15.179], [8.367, 8.245, 17.701], [3.781, 2.064, 16.192], [8.306, 1.153, 16.414], [6.816, 1.71, 18.673]]}, "structure_after_r2SCAN": {"cell_angstrom": [10.5, 10.5, 29.0], "elements": "O O Si O O O O O O Si Si O Si Si Si O O O Si O O O Si O O O Si Si O O Si O O O Si O Si O O Si O O O O O Si O Si O Si Si O O Si Si Si O O O O O Si O O O O Si Si O O O O Hf Hf O Hf O O Hf O Hf O O Hf Hf O Hf O Hf O O O O O O Hf O O O O O Hf O Hf O O Hf Hf O O Hf O O O O O O O O O Hf O O O O Hf O O Hf Hf Hf O O Hf O Hf Hf O O O O O Hf O O O O Al V Al V O O Al O O O O Al O O O O O Al Al", "tags": "1000010001111101010001000001111010010001110111011001110010010001001010101112121211112221212222111111221111212121222121221211221211112222222211221111111111111111111111", "positions_angstrom": [[5.335, 4.438, 10.226], [2.27, 1.735, 8.447], [4.449, 5.534, 6.25], [8.019, 7.15, 5.257], [8.524, 3.012, 6.482], [10.357, 5.116, 10.541], [5.318, 6.712, 5.509], [0.569, 9.319, 8.697], [6.514, 10.289, 7.747], [3.018, 0.796, 9.617], [2.034, 7.541, 11.914], [5.717, 8.523, 9.684], [7.162, 1.561, 13.683], [1.127, 1.93, 11.79], [6.81, 8.898, 8.565], [8.311, 2.631, 13.301], [5.598, 1.404, 5.884], [8.319, 9.052, 9.192], [6.651, 0.181, 6.149], [6.735, 7.722, 7.455], [9.37, 0.597, 7.901], [3.902, 1.028, 13.029], [8.494, 4.187, 7.594], [1.124, 5.967, 8.373], [9.398, 8.479, 6.948], [2.342, 7.92, 7.226], [1.857, 1.486, 6.859], [9.688, 3.697, 10.215], [4.472, 0.976, 10.398], [1.606, 8.723, 12.872], [8.081, 4.042, 12.54], [7.057, 4.287, 8.294], [4.092, 4.698, 12.472], [2.818, 5.676, 6.156], [5.484, 4.293, 8.639], [1.969, 6.094, 12.732], [4.62, 2.615, 6.382], [8.17, 0.663, 5.712], [8.886, 5.684, 7.178], [5.029, 8.11, 11.092], [1.941, 2.858, 17.648], [5.727, 6.727, 11.589], [1.88, 10.378, 6.628], [3.456, 7.761, 11.156], [10.468, 2.441, 10.798], [1.126, 5.888, 9.952], [4.791, 5.529, 7.845], [2.544, 4.719, 12.037], [5.177, 9.411, 12.027], [1.972, 9.331, 7.861], [1.638, 6.504, 6.906], [8.269, 3.814, 10.959], [7.866, 0.534, 14.729], [5.436, 5.132, 11.687], [9.27, 1.555, 6.577], [6.573, 7.714, 5.835], [1.053, 7.346, 10.635], [0.367, 1.914, 6.3], [4.869, 4.063, 5.65], [6.452, 1.066, 12.318], [4.868, 2.918, 7.984], [9.285, 6.987, 6.296], [3.149, 9.836, 8.853], [6.562, 4.54, 12.662], [9.59, 3.572, 8.622], [6.321, 9.27, 5.362], [4.957, 0.522, 11.916], [9.541, 9.507, 8.204], [2.019, 0.932, 10.874], [3.066, 2.214, 6.062], [2.422, 5.014, 10.432], [0.346, 6.641, 5.904], [5.254, 3.983, 19.462], [8.768, 4.369, 19.442], [10.404, 0.279, 19.869], [3.444, 0.508, 22.0], [6.821, 0.362, 19.832], [8.694, 9.6, 21.521], [5.319, 9.422, 19.492], [6.943, 7.195, 23.535], [8.963, 5.348, 15.262], [10.064, 3.969, 16.004], [10.563, 5.492, 19.906], [5.935, 3.349, 16.184], [10.444, 5.756, 22.011], [3.44, 4.382, 23.485], [8.697, 3.091, 23.108], [8.747, 5.779, 18.019], [5.195, 8.343, 23.106], [6.189, 7.848, 16.44], [1.695, 6.872, 21.719], [5.193, 1.627, 21.715], [5.194, 6.874, 21.717], [3.442, 9.632, 23.468], [10.239, 8.184, 19.751], [8.817, 9.538, 19.27], [4.952, 7.584, 18.787], [0.317, 9.049, 17.494], [5.453, 2.325, 18.136], [1.682, 5.456, 17.847], [10.442, 7.194, 23.534], [3.444, 5.755, 22.012], [3.486, 0.01, 19.841], [1.741, 4.083, 19.346], [5.047, 4.992, 17.667], [10.319, 1.264, 16.456], [6.943, 5.758, 22.008], [3.487, 1.563, 17.972], [10.448, 1.942, 23.528], [4.89, 10.144, 17.635], [8.694, 8.346, 23.106], [3.48, 5.404, 19.828], [8.699, 4.35, 21.528], [1.698, 1.626, 21.709], [1.69, 9.598, 21.521], [7.152, 8.332, 19.498], [6.946, 9.638, 23.478], [7.273, 3.035, 19.538], [5.2, 9.599, 21.522], [10.449, 4.384, 23.486], [1.501, 9.578, 19.353], [3.444, 1.938, 23.535], [8.18, 0.297, 17.77], [10.251, 3.214, 18.766], [5.19, 4.348, 21.529], [5.194, 3.091, 23.11], [6.828, 5.534, 19.797], [6.945, 4.385, 23.48], [3.466, 6.474, 17.997], [6.951, 6.884, 18.123], [10.704, 6.92, 18.268], [3.469, 2.898, 19.602], [8.693, 6.875, 21.717], [10.446, 0.507, 22.002], [6.944, 1.944, 23.531], [1.694, 8.342, 23.106], [6.944, 0.509, 22.003], [3.447, 7.192, 23.537], [10.444, 9.636, 23.476], [8.696, 1.626, 21.715], [3.484, 7.824, 16.421], [2.08, 0.175, 17.734], [1.697, 3.09, 23.107], [1.694, 4.346, 21.526], [10.371, 9.513, 15.032], [7.117, 4.915, 15.828], [8.423, 7.518, 14.871], [1.048, 10.085, 13.704], [4.842, 8.871, 16.345], [0.95, 10.344, 16.389], [9.479, 8.22, 15.887], [4.805, 9.854, 15.006], [7.594, 2.444, 16.863], [10.777, 2.848, 17.071], [9.042, 5.065, 13.343], [6.033, 2.38, 14.533], [0.541, 1.036, 12.973], [1.861, 3.29, 12.382], [3.739, 0.82, 14.724], [10.435, 6.781, 16.126], [2.132, 7.728, 18.882], [2.125, 0.106, 15.048], [8.566, 8.175, 17.458], [3.998, 1.981, 16.054], [8.564, 1.089, 16.206], [7.103, 1.603, 18.479]]}, "run_times": ["melt and quench of 2 cells with the learned potential PET-MAD, 64 runs (166 atoms): 2,394 to 5,449 s each on 4 vCPUs (AMD EPYC, Intel Xeon).", "r²SCAN relaxation, 128 runs (166 atoms): 111 to 646 s each on 16 vCPUs (AMD EPYC, Intel Xeon).", "HSE06 single point, 4 runs (166 atoms): 408 to 1,117 s each on 16 vCPUs (AMD EPYC, Intel Xeon)."]}